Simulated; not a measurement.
{"formula": "C7H8Cl2O4", "space_group": "C2", "property": "relaxed structure and formation energy", "method": {"name": "r²SCAN+rVV10", "program": "dft", "known_error": "On molecular and organic crystals with hydrogen in our tests, none with a Hubbard U, it put 14 formation energies 0.1 eV per atom below their measured enthalpies, and made volumes 5% too small, on average. Its competing phases and elements may have used any of our builds. Put on one zero, their energies agreed within 0.13 meV per atom in nine of ten, but about one magnetic run in fifty ended in another state."}, "notes": ["A learned potential took the relaxation's first steps, and DFT finished it. No distortion of lower symmetry was looked for, except any that an order of spins or orbitals brings, so the crystal may be unstable against one.", "The hull is built from a list of measured and predicted phases of these elements, in the same method. Most of those were relaxed by a learned potential and then loosely by DFT, which in a few left the potential's cell as it was.", "The formation energy leaves out zero-point energy, which matters with so much hydrogen.", "The cohesive energy is relative to free atoms, and not to free molecules.", "An organic compound can lie far above the hull and still keep, since its bonds change only over high barriers.", "The groups are judged by their atoms' distances, and leave out bonds to metals.", "A label such as C1 counts that element's sites, in the structure's order.", "The formation energy is relative to graphite, H₂ molecules, O₂ molecules and Cl₂ molecules.", "Our list of phases has no other structure of this formula, so none was compared.", "In a crystal of molecules, the gap in r²SCAN+rVV10 was typically 35 to 45% narrower than by G₀W₀ in our tests."], "structure": {"cell": {"a": 14.15, "b": 8.874, "c": 9.613, "beta": 130.43}, "sites": [["C", "2a", 0, 0, 0], ["C", "2b", 0, 0.303, 0.5], ["C", "4c", 0.005, 0.0556, 0.4243], ["C", "4c", 0.0152, 0.7522, 0.093], ["C", "4c", 0.0966, 0.7045, 0.9269], ["C", "4c", 0.1038, 0.0937, 0.0395], ["C", "4c", 0.1146, 0.3975, 0.5844], ["C", "4c", 0.1351, 0.0074, 0.5053], ["H", "4c", 0.0603, 0.9787, 0.6883], ["H", "4c", 0.0668, 0.172, 0.9272], ["H", "4c", 0.0906, 0.6749, 0.1921], ["H", "4c", 0.1027, 0.4627, 0.4778], ["H", "4c", 0.1279, 0.475, 0.6838], ["H", "4c", 0.1469, 0.1585, 0.164], ["H", "4c", 0.1735, 0.0229, 0.0566], ["H", "4c", 0.1965, 0.3269, 0.6511], ["O", "4c", 0.0228, 0.204, 0.638], ["O", "4c", 0.0515, 0.9003, 0.1535], ["O", "4c", 0.1529, 0.7778, 0.8997], ["O", "4c", 0.2167, 0.0835, 0.5404], ["Cl", "4c", 0.1341, 0.51, 0.9928], ["Cl", "4c", 0.1544, 0.8089, 0.5506]], "relaxed_in": "r²SCAN+rVV10", "before_relaxation": {"source": "a measured one from the Crystallography Open Database", "space_group": "C2", "cell": {"a": 14.253, "b": 8.979, "c": 9.711, "beta": 129.48}, "sites": [["C", "2a", 0, 0, 0], ["C", "2b", 0, 0.2931, 0.5], ["C", "4c", 0.0071, 0.048, 0.4273], ["C", "4c", 0.0138, 0.7536, 0.0919], ["C", "4c", 0.097, 0.7054, 0.9277], ["C", "4c", 0.1042, 0.0922, 0.0431], ["C", "4c", 0.1129, 0.3859, 0.585], ["C", "4c", 0.1355, 0.0006, 0.5069], ["H", "4c", 0.046, 0.9776, 0.666], ["H", "4c", 0.0742, 0.1609, 0.9444], ["H", "4c", 0.085, 0.6816, 0.183], ["H", "4c", 0.1038, 0.4471, 0.4935], ["H", "4c", 0.1249, 0.4506, 0.6762], ["H", "4c", 0.1404, 0.1491, 0.1526], ["H", "4c", 0.1657, 0.0264, 0.0602], ["H", "4c", 0.1835, 0.3202, 0.6403], ["O", "4c", 0.0188, 0.1959, 0.6335], ["O", "4c", 0.047, 0.9012, 0.1499], ["O", "4c", 0.1542, 0.7773, 0.9035], ["O", "4c", 0.2158, 0.0756, 0.5414], ["Cl", "4c", 0.1329, 0.5137, 0.9916], ["Cl", "4c", 0.1546, 0.805, 0.5497]]}}, "values": {"formation_energy_eV_per_atom": -0.446, "energy_above_hull_meV_per_atom": 270, "cohesive_energy_eV_per_atom": 4.57, "band_gap_eV": 4.02, "gap_is_direct": false, "least_direct_gap_eV": 4.04, "density_g_per_cm3": 1.64, "volume_Å3_per_atom": 10.94, "magnetic_order": "none", "covalent_groups_of_non_metals_per_formula_unit": {"C7H8Cl2O4": 1}, "dimensions_of_bonding": 0, "is_polar": true, "nearest_neighbours_Å": {"C–H": 1.09, "C–O": 1.18, "C–Cl": 1.79}, "neighbours": {"C1 and C2": "2 O at 1.44 to 1.45 Å and 2 C at 1.51 Å", "C3 and C4": "1 H at 1.09 Å, 1 O at 1.39 Å and 2 C at 1.52 to 1.55 Å", "C5 and C8": "1 O at 1.18 Å, 1 C at 1.52 to 1.53 Å (O–C–C 128°) and 1 Cl at 1.79 to 1.80 Å", "C6 and C7": "3 H at 1.09 Å and 1 C at 1.51 Å", "H1, H2, H3, H4, H5, H6, H7 and H8": "1 C at 1.09 Å", "O1 and O2": "2 C at 1.39 to 1.45 Å (110° apart)", "O3 and O4": "1 C at 1.18 Å", "Cl1 and Cl2": "1 C at 1.79 to 1.80 Å"}, "lowest_mixture_of_other_formulas": [{"formula": "(H3O)Cl", "space_group": "R3m", "share_of_atoms": 0.357, "formation_energy_eV_per_atom": -0.969, "structure_is_from": "the Materials Project"}, {"formula": "C", "share_of_atoms": 0.309}, {"formula": "(H3O)Cl·2H2O", "space_group": "Cc", "share_of_atoms": 0.262, "formation_energy_eV_per_atom": -1.036, "structure_is_from": "the Materials Project"}, {"formula": "CO2", "space_group": "Pa-3", "share_of_atoms": 0.071, "formation_energy_eV_per_atom": -1.384, "structure_is_from": "the Materials Project"}], "energy_above_that_mixture_meV_per_atom": 270}, "measured": ["Measured at 100 K: a = 14.253 Å, b = 8.979 Å, c = 9.711 Å and β = 129.48° (Journal of Organic Chemistry, 2012; COD 4027703). The relaxed volume is 4.2% smaller. In the measured cell, the relaxed fractional coordinates put every atom but H within 0.08 Å of its measured place, and every H within 0.20 Å. A measured place of H is often rough, above all where it was found with X-rays, which hardly see H and put it too near the atom that it is bonded to.", "Measured: volume 11.42 Å³/atom (100 K, diffraction)."], "notes_on_the_results": {"notes": ["The strongest bonds, judged by their lengths, form separate C₇H₈O₄Cl₂ groups, and the shortest contact between those is H–H at 2.28 Å. Between atoms other than H it is C–O at 2.92 Å.", "No moments survive from a start with parallel spins.", "The band gap is indirect, from the zone-boundary point k = (1, 0, 0) to Γ. The least direct gap lies at Γ. Here k is in the reciprocal axes of the conventional cell."]}, "run_times": {"relaxation_and_ground_state": ["The learned potential PET-MAD, first guess at the structure, which DFT may not use (42 atoms): 21 s on 4 vCPUs (AMD EPYC).", "r²SCAN+rVV10 single point (42 atoms, 24 k-points, spin-polarised): 14 s on 16 vCPUs (AMD EPYC).", "r²SCAN+rVV10 relaxation, 2 runs (42 atoms): 16 s (96 k-points, 2 steps) and 33 s (24 k-points, 13 steps) on 16 vCPUs (AMD EPYC).", "r²SCAN+rVV10 single point with band energies, 2 runs (42 atoms, 24 k-points): 13 s (bands at 22 k-points) and 21 s (bands at 73 k-points) on 16 vCPUs (AMD EPYC).", "Together these used 27 vCPU-minutes."]}}